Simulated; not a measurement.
{"property": "capture of carriers at a defect's level", "host": "zinc-blende CdTe", "formula": "CdTe", "space_group": "F-43m", "defect": "Ti on a site of Cd", "symbol": "Ti_Cd", "level": "(+1/0)", "series": ["Capture at the levels of Ti_Cd in zinc-blende CdTe", "Capture at the (+1/0) level of Ti_Cd in zinc-blende CdTe, alone and with a neighbouring defect", "Capture at the (+1/0) level of defects on a site of Cd in zinc-blende CdTe", "Capture at the (+1/0) level of Ti on a cation's site, in several hosts"], "method": "Every value is calculated by DFT, and not measured, in our plane-wave PAW DFT code. Each is under its method's name: the screened hybrid HSE06; DD-r²SCAN, which is r²SCAN with a share of 1/ε∞ = 0.133 of unscreened exact exchange; the middle-range hybrid HISS; or plain r²SCAN, whose gap is too narrow. The cell has 216 sites, on r²SCAN's lattice, with one mean-value k-point and smooth cutoffs centred on 330 eV (HSE06 and HISS) and 540 eV (DD-r²SCAN and r²SCAN). The defect's runs and the band edges take large frozen cores for Cd and Te. Each charge's start came from a search of many sites, shapes and spins in r²SCAN and HSE06. HSE06 relaxed those starts. To find two states that a downhill path joins, one charge's structure is then given the other charge and relaxed. Each method relaxed both states at those spins, and followed each along the line through the minima, with closed shells kept unpolarised. Lower electronic states were searched for at both minima's structures, and not at the other points. The points take a looser SCF tolerance than the default, which moved a test's energy by under 0.2 meV. Where the carrier leaves its orbital on the defect, the difference of the two curves is extended as a straight line. Levels have Kumagai and Oba's correction (Phys. Rev. B 89, 195205), and count from that method's own band edges. The ions beyond the cell are added, as a second vibration that a point charge displaces, to the relaxation energies, Huang–Rhys factors, light, barriers and cross-sections. Cross-sections follow Alkauskas, Yan and Van de Walle (Phys. Rev. B 90, 075202), on each method's anharmonic curves. All take HSE06's electron–phonon coupling with the bands within 26 meV of the edge, uncorrected for the cell's charge, and a point charge's Sommerfeld factor at HSE06's harmonic mean mass. That analysis is by our own code. There is no spin–orbit coupling, dispersion term, vibrational entropy or narrowing of the gap by vibrations.", "lab_check": {"result": "This kind missed most of the marks that were set before it was compared with measurements. Only its levels passed. The figures are HSE06's, mostly for Si, Ge and GaN, and no gate oxide or silicon nitride was checked.", "levels": "Passed in HSE06 and DD-r²SCAN, and missed in the other two. 55 of 57 were found, and missed by 0.13 eV on average (10% of the gap), and by up to 0.67. DD-r²SCAN's missed by 0.13, HISS's by 0.18 and r²SCAN's by 0.28. Differences within a host missed by 0.14 eV, which is 90% of their mean size, though those over 0.2 eV had the right sign in 93% of pairs. The only three in oxides (Ga₂O₃ and ZnO) were all about 0.4 eV too shallow (34 to 71% of their depth). HSE06's gaps of GaN and AlN are 8% too narrow, and the other hybrids' 5 to 16% too wide. Oxides' gaps may be further off.", "relaxation_energies": "Missed. 20 were too large by 0.17 eV on average (53% of the measured mean), as an offset and not a factor, and the other hybrids' were larger still. In GaN about 0.07 eV of that comes from how the measured ones are defined. Changes within a host were good to 28%, and those over 0.1 eV had the right sign in 96% of pairs. Ten phonon energies were 37% too low, largely as they leave out the ions beyond the cell.", "light": "Missed. All 16 energies were too low, by 0.45 eV on average (17%; DD-r²SCAN's missed by 12% and HISS's by 11%) and by up to 1.3 in ZnO, though changes over 0.2 eV within a host all had the right sign. Ten widths in GaN were within 11% on average, but their order was unreliable.", "cross_sections": "Missed badly. 30 of 44 got a value. The 16 that release under three times their relaxation energy were off by a median factor of 10, and by up to 10⁵. The other 14 were off by a median factor of about 6,000, and by up to 10¹⁰ or more, nearly all too low, as were all 7 at attractive centres.", "barriers": "Missed. The cross-sections' own had a value for only 11, which missed by 0.02 eV on average, or as much as their size. Of the 16 classical barriers on the curves, 8 were under 0.1 eV, and the rest were 0.12 to 2.3 eV. So a high barrier or a small cross-section here doesn't show that the real capture is slow."}, "known_error": "A random sample, of 69 levels of 25 defects, was repeated in HSE06 in a cell about twice as large, at one k-point. In gaps over 2 eV the levels moved by 0.3% of the gap on average, the relaxation energies by 1.5% of their mean and the barriers by 5% of theirs. In narrower gaps those were 1.3%, 7% and 27%, the last mostly in a few cases. Cross-sections typically moved under twofold, but at worst by over 10⁵ (in Ge). By the later, fuller set of those repeats, about one in nine distances between the minima, and one in seven Huang–Rhys factors, moved by 10% or more. Searching 26 crossings in all coordinates changed their barriers by about 20% of their mean, and lowered 5 by over 0.1 eV. In a small cell, VASP's HSE06 repeated 172 sums of the two relaxation energies to 0.3% of their mean in the wider gaps, and to 0.5% in the narrower. In one more it ended in another electronic state, and was 55% higher. A barrier that rests on an extended curve is rough. Searching 47 defects again, with three times the random moves, found a state that was over 0.1 eV lower at 5 of their 154 stable charges (3%), all in oxides.", "definitions": "Q is the mass-weighted distance along the straight line from the higher charge's minimum (x = 0) to the lower's (x = 1). A charge's relaxation energy is its energy at the other's structure above its own minimum. Its phonon energy is from the cell's curvature along Q about that minimum, and its Huang–Rhys factor counts the phonons in its relaxation. A barrier on the curves is the least classical energy at which the two states meet, with the carrier at its band's edge. Tunnelling or a crossing off the line can make a real activation energy far lower, and a repulsive centre's field adds to it. Marcus's is (released − λ)²/4λ, for the mean relaxation energy λ, where the two are within twofold. A capture is inverted if it releases more than the final charge's relaxation energy. Light's energies are vertical ones, between the level and that band's edge. They're given where they lie in the gap and both charges keep the carrier on the defect, and don't show that it glows. A width is at half height, for a Gaussian. It takes one vibration along the line for all those in the cell, and so is narrower than they would give wherever soft and stiff ones both take part. A cross-section is for direct capture by many phonons alone, into one final structure, and is the coefficient over √(3kT/m), with the density-of-states mass. It leaves out capture through excited or hydrogen-like states, other vibrations, Auger capture and light, so a real one can be far larger. The carrier is taken to be in its band, though many oxides trap holes by themselves. A host's atom between the sites, with an empty site beside it, has sometimes just swung aside by about 1 Å, with its bonds whole. A small v is a vacancy.", "band_gap_eV": {"HSE06": 1.51, "DD-r²SCAN": 1.8, "HISS": 1.85, "r²SCAN": 1.17}, "level_above_valence_band_eV": {"HSE06": 0.73, "DD-r²SCAN": 0.8, "HISS": 0.58, "r²SCAN": 0.67}, "distance_between_the_minima_u½Å": {"HSE06": 3.06, "DD-r²SCAN": 3.08, "HISS": 3.31, "r²SCAN": 2.76}, "longest_move_of_an_atom_Å": {"HSE06": 0.1, "DD-r²SCAN": 0.1, "HISS": 0.11, "r²SCAN": 0.08}, "part_of_each_relaxation_energy_from_ions_beyond_the_cell_eV": 0.04, "states": [{"charge": 1, "net_spin_μB": 1, "structure_in_HSE06": "One Ti lies on a 4-fold site of Cd, with 4 Te at 2.73 Å.", "relaxation_energy_eV": {"HSE06": 0.26, "DD-r²SCAN": 0.26, "HISS": 0.31, "r²SCAN": 0.21}, "phonon_energy_meV": {"HSE06": 14, "DD-r²SCAN": 14, "HISS": 14, "r²SCAN": 14}, "Huang_Rhys_factor": {"HSE06": 18.0, "DD-r²SCAN": 18.0, "HISS": 20.0, "r²SCAN": 14.0}}, {"charge": 0, "net_spin_μB": 2, "structure_in_HSE06": "One Ti lies on a 4-fold site of Cd, with 4 Te at 2.82 Å.", "relaxation_energy_eV": {"HSE06": 0.26, "DD-r²SCAN": 0.26, "HISS": 0.31, "r²SCAN": 0.21}, "phonon_energy_meV": {"HSE06": 14, "DD-r²SCAN": 14, "HISS": 14, "r²SCAN": 14}, "Huang_Rhys_factor": {"HSE06": 18.0, "DD-r²SCAN": 18.0, "HISS": 21.0, "r²SCAN": 14.0}}], "electron_capture": {"reaction": "Ti_Cd(+1) + e⁻ → Ti_Cd(0)", "centre": "attractive", "energy_released_eV": {"HSE06": 0.79, "DD-r²SCAN": 1.0, "HISS": 1.27, "r²SCAN": 0.5}, "barrier_on_the_curves_eV": {"HSE06": 0.29, "DD-r²SCAN": 0.58, "HISS": 0.84, "r²SCAN": 0.11}, "Marcus's_barrier_eV": {"HSE06": 0.27, "DD-r²SCAN": 0.52, "HISS": 0.75, "r²SCAN": 0.1}, "emitted_light_eV": {"HSE06": 0.53, "DD-r²SCAN": 0.74, "HISS": 0.96, "r²SCAN": 0.3}, "its_width_at_0_K_eV": {"HSE06": 0.15, "DD-r²SCAN": 0.15, "HISS": 0.16, "r²SCAN": 0.13}, "absorbed_light_that_frees_the_carrier_eV": {"HSE06": 1.05, "DD-r²SCAN": 1.26, "HISS": 1.57, "r²SCAN": 0.71}, "doubts_on_the_cross_section": "In HSE06 the capture releases over three times its relaxation energy, where one vibration gives far too little, and other routes usually take over. The coupling is that of one of several orbitals of nearly the same energy, so the carrier's own may differ. An attractive centre often captures much faster through its hydrogen-like states.", "direct_multiphonon_cross_section_at_300_K_cm²": {"HSE06": 3.5e-20, "DD-r²SCAN": 6.1e-24, "HISS": "under 1e-24", "r²SCAN": 1.1e-17}, "in_HSE06": {"coupling_eV_per_u½Å": 0.0009, "coupling_taken_at": "Ti_Cd(0)", "Sommerfeld_factor_at_300_K": 4.8, "coefficient_at_300_K_cm³_per_s": 1.3e-12, "cross_section_cm²": {"150 K": 1.6e-22, "450 K": 4e-19}, "its_activation_energy_near_300_K_eV": 0.18}}, "hole_capture": {"reaction": "Ti_Cd(0) + h⁺ → Ti_Cd(+1)", "centre": "neutral", "energy_released_eV": {"HSE06": 0.73, "DD-r²SCAN": 0.8, "HISS": 0.58, "r²SCAN": 0.67}, "barrier_rests_on_an_extended_curve_in": "r²SCAN", "barrier_on_the_curves_eV": {"HSE06": 0.22, "DD-r²SCAN": 0.29, "HISS": 0.06, "r²SCAN": 0.28}, "Marcus's_barrier_eV": {"HSE06": 0.21, "DD-r²SCAN": 0.28, "HISS": 0.06, "r²SCAN": 0.26}, "emitted_light_eV": {"HSE06": 0.47, "DD-r²SCAN": 0.54, "HISS": 0.28, "r²SCAN": 0.46}, "its_width_at_0_K_eV": {"HSE06": 0.15, "DD-r²SCAN": 0.15, "HISS": 0.16, "r²SCAN": 0.13}, "absorbed_light_that_frees_the_carrier_eV": {"HSE06": 0.98, "DD-r²SCAN": 1.06, "HISS": 0.89, "r²SCAN": 0.88}, "doubts_on_the_cross_section": "The coupling along the line is very weak, as it is where symmetry forbids it, so other vibrations, or a band just past the edge, may carry the capture.", "direct_multiphonon_cross_section_at_300_K_cm²": {"HSE06": 3.3e-24, "DD-r²SCAN": "under 1e-24", "HISS": 5e-22, "r²SCAN": "under 1e-24"}, "in_HSE06": {"coupling_eV_per_u½Å": 0.0, "coupling_taken_at": "Ti_Cd(+1)", "Sommerfeld_factor_at_300_K": 1.0, "coefficient_at_300_K_cm³_per_s": 4.3e-17, "cross_section_cm²": {"150 K": "under 1e-24", "450 K": 2.3e-23}, "its_activation_energy_near_300_K_eV": 0.14}}, "agreement_between_methods": {"the_level_lies": {"in the gap's lower half": "HSE06, DD-r²SCAN and HISS", "in the gap's upper half": "r²SCAN"}, "the_lower_barrier_on_the_curves_is": {"the hole's": "HSE06, DD-r²SCAN and HISS", "the electron's": "r²SCAN"}, "the_electron's_capture_is": {"inverted": "HSE06, DD-r²SCAN, HISS and r²SCAN"}, "the_hole's_capture_is": {"inverted": "HSE06, DD-r²SCAN, HISS and r²SCAN"}, "range_of_λ_among_the_hybrids_as_percent_of_its_mean": 18}, "atoms_in_HSE06": {"orbital_that_takes_the_carrier": "By Löwdin's projections at x = 0.5 and one k-point, which can make like atoms differ, it has 86% on Ti1 (mostly d), and 0% on the half of the atoms that is furthest from the defect.", "bonds_and_near_distances_that_change_most_Å_from_+1_to_0": ["Te4–Ti1 2.728 → 2.817", "Te1–Ti1 2.727 → 2.816", "Te2–Ti1 2.728 → 2.816", "Te3–Ti1 2.728 → 2.816", "Cd2–Te4 2.925 → 2.843", "Cd1–Te2 2.925 → 2.843"], "columns": "atom | place at x = 0, in Å from the defect's middle | move to x = 1, in Å | moments at x = 0 and 1, in μB | Bader charges likewise", "nearest_atoms": ["Ti1 | 0.00 0.00 0.00 | 0.00 0.00 0.00 | 0.99 1.78 | 1.51 1.28", "Te1 | 1.56 1.60 1.56 | 0.06 0.02 0.06 | 0.00 0.03 | -0.79 -0.79", "Te2 | -1.57 -1.60 1.56 | -0.06 -0.03 0.06 | 0.00 0.03 | -0.79 -0.79", "Te3 | 1.56 -1.60 -1.57 | 0.06 -0.03 -0.06 | 0.00 0.03 | -0.79 -0.79", "Te4 | -1.56 1.60 -1.56 | -0.07 0.03 -0.07 | 0.00 0.03 | -0.79 -0.79", "Cd1 | -3.28 0.03 3.28 | 0.00 -0.03 0.00 | 0.00 0.01 | 0.63 0.62", "Cd2 | -3.28 -0.03 -3.28 | 0.00 0.03 0.00 | 0.00 0.01 | 0.63 0.62"]}, "curves_in_HSE06": {"columns": "x | Q in u½Å | the cell's energy in eV above its own minimum, of Ti_Cd(+1) | of Ti_Cd(0). Brackets mark a point that the curve leaves out, as one charge's electrons are changing their state there or before it, and a dash one that wasn't obtained.", "points": ["-3.28 | -10.04 | 2.617 | (3.727)", "-2.45 | -7.49 | 1.412 | 2.615", "-1.63 | -4.98 | 0.609 | 1.505", "-0.80 | -2.44 | 0.143 | 0.701", "0.00 | 0.00 | 0.000 | 0.217", "0.25 | 0.76 | 0.014 | 0.122", "0.50 | 1.53 | 0.055 | 0.054", "0.75 | 2.29 | 0.123 | 0.014", "1.00 | 3.06 | 0.218 | 0.000", "1.80 | 5.51 | 0.702 | 0.141", "2.65 | 8.11 | 1.512 | 0.604", "3.50 | 10.72 | (2.249) | 1.407", "4.38 | 13.41 | – | 2.610"]}, "host_crystal": {"primitive_cell_Å": ["3.2787 -3.2787 0.0000", "-3.2787 0.0000 -3.2787", "3.2787 3.2787 0.0000"], "supercell_matrix": [[-3, -6, -3], [-3, 0, 3], [-3, 0, -3]], "nearest_image_Å": 19.7, "means_over_directions_in_r²SCAN": {"optical_permittivity": 7.52, "static_permittivity": 10.7, "mean_longitudinal_optical_phonon_meV": 20}, "masses_of_one_band_and_valley_in_HSE06": {"electron": {"density_of_states": 0.097, "harmonic_mean": 0.097}, "hole": {"density_of_states": 0.79, "harmonic_mean": 0.22}}}, "run_times": ["HSE06 relaxation and search for lower electronic states in our DFT code, 3 runs (216 atoms): 56 to 111 s each on one H100.", "HSE06 in our DFT code: both charges' relaxations, the points of both curves, and the searches for lower electronic states (216 atoms): 664 s on one H100.", "HSE06 relaxation of the perfect supercell, and band edges in the primitive cell, in our DFT code (216 atoms): 21 s on one H100.", "HSE06 electron–phonon couplings with the band edges in our DFT code (216 atoms): 539 s on one H100.", "DD-r²SCAN in our DFT code: both charges' relaxations, the points of both curves, and the searches for lower electronic states (216 atoms): 1,536 s on one H100.", "DD-r²SCAN relaxation of the perfect supercell, and band edges in the primitive cell, in our DFT code (216 atoms): 25 s on one H100.", "HISS in our DFT code: both charges' relaxations, the points of both curves, and the searches for lower electronic states (216 atoms): 749 s on one H100.", "HISS relaxation of the perfect supercell, and band edges in the primitive cell, in our DFT code (216 atoms): 27 s on one H100.", "r²SCAN in our DFT code: both charges' relaxations, the points of both curves, and the searches for lower electronic states (216 atoms): 10,830 s on 32 vCPUs (AMD EPYC 9755).", "r²SCAN relaxation of the perfect supercell, and band edges in the primitive cell, in our DFT code (216 atoms): 107 s on 32 vCPUs (Intel Xeon)."]}